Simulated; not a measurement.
{"formula": "Sr2PdAuN", "space_group": "P4/mmm", "property": "magnetic moments under pressure", "method": {"name": "r²SCAN, from cells of slightly less and more volume with the shape and atoms relaxed, at 0 K", "program": "dft", "known_error": "In our tests of r²SCAN on three strongly magnetic metals, the net moment's fall with pressure was within 12% of the measured one in two of them, but three times too small in YFe₂, and in 29 crystals whose d ln m/d ln V was 1 or more, another meta-GGA found no magnetic order in half, and typically differed by a factor of two in the rest."}, "notes": ["The values leave out spin–orbit coupling."], "caution": "The crystal's structure or ground state is in some doubt; see the notes after the results.", "structure": {"cell": {"a": 5.284, "c": 3.97}, "sites": [["Sr", "2e", 0, 0.5, 0.5], ["Pd", "1a", 0, 0, 0], ["Au", "1c", 0.5, 0.5, 0], ["N", "1b", 0, 0, 0.5]], "relaxed_in": "r²SCAN", "starting_structure": "a calculated one from the Alexandria database"}, "values": {"log_moment_slope_with_log_volume": 1.31, "hydrostatic_bulk_modulus_GPa": 65.0}, "ground_state": {"method": "r²SCAN", "program": "dft", "energy_above_hull_meV_per_atom": 55, "magnetic_order": "antiferromagnetic", "kind_of_order_is_decided_in_this_method": false}, "notes_on_the_results": {"notes": ["With 2% less and more volume (steps of 0.02 in ln V), and the shape and atoms relaxed, in the same magnetic order, the pressure changes by +1.36 and −1.24 GPa, which is a bulk modulus of 65.0 GPa. Each 1% of volume changes a by 0.42% and c by 0.17%.", "The integral of the spin density's size, which is 0.12 μB per atom, changes by −2.69% when squeezed and by +2.55% when stretched, so d ln m/d ln V is 1.31.", "The remaining notes are on the crystal's structure and ground state.", "The magnetic order is undecided, since the lowest states are too close to rank with confidence. Only some starts reach its moments, and DFT often gives such a metal moments that the real one lacks, so this one's may not be real."]}, "run_times": {"this_property": ["r²SCAN relaxation in a fixed cell, 5 runs (10 atoms, 400 k-points, spin-polarised, 1 step): 7 to 29 s each on 16 vCPUs, summing to 77 s."]}}